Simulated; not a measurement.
{"formula": "Co2Ni5Ir2", "space_group": "P-1", "property": "magnetocrystalline anisotropy and orbital moments", "method": {"name": "r²SCAN with spin–orbit coupling, in the projected form, by second variation, summed by tetrahedra, without the spins' canting", "program": "dft", "known_error": "On 20 ferromagnetic metals in our tests, given their measured structures and orders, it had the measured easy direction for 16 and the anisotropy constant within a factor of two for 10, but another order can reverse its sign. r²SCAN has no unique form for spins that can tilt. On 60 random magnets with small cells, in the DFT code but with smearing, older PAW data and coarser k-meshes, the spin–orbit part in its multicollinear form, which we trust less, differed from the projected form's by a median of 21%, and had the other sign for 6."}, "notes": ["The anisotropy field is 2K/M, the magnetic hardness is √(K/μ₀M²), and the bound on the energy product is for a coercivity as large as that field.", "With so heavy an element, second variation can be a third off a self-consistent result.", "The anisotropy is for 0 K, and includes the dipolar energy. We haven't tested the orbital moments against measurements.", "An element's sites are numbered as they come in the structure.", "The remaining notes are on the crystal's structure and ground state.", "r²SCAN puts the magnetic metals Cr, Fe and Co too low in energy beside many of their compounds, so one that has been made can seem unstable, most of all where that element is among its competing phases.", "r²SCAN can give a metal moments that are too large, or that the real one lacks, and can choose the wrong order."], "structure": {"cell": {"a": 4.387, "b": 4.425, "c": 5.664, "alpha": 82.62, "beta": 74.99, "gamma": 80.03}, "sites": [["Co", "2i", 0.3368, 0.6651, 0.6723], ["Ni", "1a", 0, 0, 0], ["Ni", "2i", 0.2251, 0.4492, 0.1028], ["Ni", "2i", 0.4467, 0.8898, 0.2137], ["Ir", "2i", 0.117, 0.2211, 0.5583]], "relaxed_in": "r²SCAN", "starting_structure": "a calculated one from the Alexandria database"}, "values": {"anisotropy_constant_MJ_per_m3": 3.65, "anisotropy_energy_meV_per_magnetic_atom": 0.34, "easy_axis": "[1 −0.08 −0.92]", "hard_axis": "[0.04 1 −0.03]", "direction_is_clear_of_the_k_point_error": true, "anisotropy_field_T": 9.4, "magnetic_hardness_parameter": 2.2, "bound_on_the_energy_product_kJ_per_m3": 188, "spin_magnetisation_T": 0.97, "orbital_moments_μB": {"spins along [1 −0.08 −0.92]": {"Co": 0.093, "Ni1": 0.057, "Ni2": 0.058, "Ni3": 0.042, "Ir": 0.053}, "spins along [1 −0.28 0.57]": {"Co": 0.099, "Ni1": 0.049, "Ni2": 0.049, "Ni3": 0.043, "Ir": 0.082}}}, "ground_state": {"method": "r²SCAN", "program": "dft", "energy_above_hull_meV_per_atom": 43, "magnetic_order": "ferromagnetic"}, "notes_on_the_results": {"notes": ["Spin–orbit coupling is added to the collinear state by second variation. In r²SCAN the spin moments within atomic spheres are Co 2.00, Ni1 0.88, Ni2 0.87, Ni3 0.79, Ir 0.54 μB. The magnetic atoms are taken to be those of Co, Ni1, Ni2 and Ni3.", "The easiest direction is [1 −0.08 −0.92]. Spins along [1 −0.28 0.57] cost 0.339 meV per magnetic atom more, and along [0.04 1 −0.03], the hardest, 0.892. The barrier between the first two is K = 3.65 MJ/m³, to within about 0.08 from the k-points and how they are summed.", "In meV per magnetic atom, the energy along [1 −0.28 0.57] less that along [1 −0.08 −0.92] is made of +0.331 from spin–orbit coupling in second variation with smearing, +0.007 from removing the smearing and +0.002 from the dipolar fields between the atoms (without a sample's shape). Half the change in each element's spin–orbit energy is Co +0.053, Ni −0.096, Ir +0.361. That splits what two elements cause together equally between them, and would add up to the first part if second order were exact.", "Orbital moments are means over a site's atoms, projected on orthogonalised (Löwdin) atomic orbitals, in second variation, and positive where parallel to the atom's spin.", "The dipolar part is summed over the spin density of the run without spin–orbit coupling. It leaves out each atom's field on itself, taking an atom to be all the points that lie nearest to it.", "In its projected form, r²SCAN sees the spin density only along the direction that is being tested, so a tilt of the spins away from that direction has no exchange field. Symmetry lets the spins cant when they lie along some of these directions. The projected form leaves out the energy of that canting, which can exceed the whole anisotropy, and reverse its sign.", "The finest k-mesh has 11,664 points. The directions' energies are summed on it by tetrahedra, which have no smearing but converge more slowly with the k-mesh. The density, the spin and orbital moments and the elements' shares have a Gaussian smearing of 0.1 eV. The PAW data and the cutoff, of 627 eV, are the defaults of the DFT code."]}, "run_times": {"this_property": ["r²SCAN single point (9 atoms, 432 k-points, spin-polarised): 65 s on 8 vCPUs (Intel Xeon).", "NumPy and SciPy, dipolar sum over the spin density: 4 s on 8 vCPUs (Intel Xeon).", "r²SCAN single point with force-theorem magnetic anisotropy, continued from the converged state, 2 runs (9 atoms, 432 k-points, spin-polarised): 11 min (3,456-point k-mesh for the non-self-consistent bands) and 32 min (11,664-point k-mesh for the non-self-consistent bands) on 8 vCPUs (Intel Xeon).", "Together these used 5.9 vCPU-hours."]}}